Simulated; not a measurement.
{"formula": "SrCaMgSbAs", "space_group": "Cmc2_1", "property": "effective masses", "method": {"name": "r²SCAN+rVV10 without spin–orbit coupling or phonons, as the bare bands' conductivity masses, averaged over each edge's carriers at 300 K", "program": "The DFT code and BoltzTraP2 26.3.1", "known_error": "In our tests against HSE06 with spin–orbit coupling, r²SCAN's mean masses were 8% off for the electrons of 12 semiconductors and 13% off for the holes of nine, which were mostly too light."}, "notes": ["A carrier's mass is the harmonic mean over directions.", "The distance to the next band is the least at one k-point, among the states within 0.1 eV of the edge.", "Spin–orbit coupling on its heavy atoms can change the masses markedly.", "Coordinates of k are in the reciprocal axes of the conventional cell.", "The remaining notes are on the crystal's structure and ground state.", "The gap in r²SCAN+rVV10 is typically 20 to 30% too narrow, by our tests.", "With spin–orbit coupling a gap in r²SCAN+rVV10 is usually too narrow, so it needn't be nearer the real one than the gap without."], "values": {"electron_mass_mₑ": 0.36, "electron_masses_by_direction_mₑ": {"along a": 0.17, "along c": 0.87, "along b": 0.89}, "electron_density_of_states_mass_mₑ": 0.49, "effective_density_of_conduction_states_at_300_K_per_cm3": 8.6e+18, "conduction_bottom_at": "zone-boundary point k = (0, 1, 0)", "distance_to_the_next_conduction_band_eV": 0.89, "hole_mass_mₑ": 0.57, "hole_masses_by_direction_mₑ": {"along b": 0.31, "along a": 0.86, "along c": 1.1}, "hole_density_of_states_mass_mₑ": 0.63, "effective_density_of_valence_states_at_300_K_per_cm3": 1.3e+19, "valence_top_at": "Γ", "distance_to_the_next_valence_band_eV": 0.02}, "structure": {"cell": {"a": 4.54, "b": 16.906, "c": 7.637}, "sites": [["Sr", "4a", 0, 0.0321, 0], ["Ca", "4a", 0, 0.1943, 0.3226], ["Mg", "4a", 0, 0.4042, 0.1439], ["Sb", "4a", 0, 0.181, 0.7362], ["As", "4a", 0, 0.4396, 0.7926]], "relaxed_in": "r²SCAN+rVV10", "starting_structure": "a calculated one from the Open Quantum Materials Database"}, "ground_state": {"method": "r²SCAN+rVV10", "program": "dft", "energy_above_hull_meV_per_atom": 74, "magnetic_order": "none"}, "run_times": {"this_property": ["r²SCAN+rVV10 single point with band energies (10 atoms, 45 k-points, bands at 42 k-points): 37 s on 4 vCPUs (Intel Xeon).", "r²SCAN+rVV10 single point with band energies, 5 runs (10 atoms, 45 k-points): from 16 s (bands at 203 k-points) to 31 s (bands at 320 k-points) on 16 vCPUs (Intel Xeon), summing to 1.9 min.", "BoltzTraP2, band interpolation and Boltzmann transport (10 atoms, 6 bands, 537 irreducible k-points): 20 s on 4 vCPUs (Intel Xeon).", "Together these used 35 vCPU-minutes."]}}